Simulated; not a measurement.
{"formula": "RbSbB2O6", "space_group": "Cc", "property": "orbital make-up of the electronic states", "method": {"name": "r²SCAN, with Löwdin's projections of the states", "program": "our DFT code", "known_error": "In our tests on 61 crystals, our DFT code and VASP agreed within 0.05 eV on a centre and 1 point on a share nine times in ten, but another choice of orbitals often changes a share by 10 to 60% of itself, and typically moves a centre by 0.1 eV, or by 0.3 for an early metal's d and 0.7 for a metal's p."}, "notes": ["Our DFT code projects the states on free atoms' orbitals, made orthogonal by Löwdin's method, and our own script averages over energy, so counts and shares are approximate.", "A shell's centre is the mean energy of the middle 80% of its filled states, over all its element's atoms, and its marks are the means around their 10% and 90% points. Its count includes its share of the bonds, so a formally empty shell has one too.", "What a shell has below the lowest energy that is counted, as in the 2s bands of N, O and F, is left out, so its count can be short.", "Energies are from the valence-band top, and states are counted down to −12 eV, or −17 for Rb 4p and Sb 5s. A shell may have gaps between its marks, so its centre is a mean and needn't be a level. Weight in a distant band can pull a mark far out, and the centre too.", "The shares of the highest filled and the lowest empty state are means over any states that are degenerate with them. Those within 0.3 eV can differ, since a flatter band nearby can outweigh that state.", "The rest of the states lies in shells that aren't named, such as most elements' outer s, or in no orbital, as between the atoms. Most metals' empty p shells aren't projected on, so their neighbours' counts and shares take in part of that weight.", "These states are calculated without spin–orbit coupling, which would split Rb 4p and Sb 5p.", "The remaining notes are on the crystal's structure and ground state.", "The gap in r²SCAN is typically 20 to 30% too narrow, by our tests."], "caution": "The crystal's structure or ground state is in some doubt; see the notes after the results.", "structure": {"cell": {"a": 11.761, "b": 7.181, "c": 7.447, "beta": 125.39}, "sites": [["Rb", "4a", 0, 0.0218, 0], ["Sb", "4a", 0.0923, 0.4862, 0.8337], ["B", "4a", 0.2928, 0.1333, 0.0046], ["B", "4a", 0.3253, 0.2067, 0.5923], ["O", "4a", 0.0939, 0.4187, 0.089], ["O", "4a", 0.1935, 0.2568, 0.8624], ["O", "4a", 0.2463, 0.0513, 0.4768], ["O", "4a", 0.2699, 0.3804, 0.5375], ["O", "4a", 0.4272, 0.1828, 0.154], ["O", "4a", 0.4633, 0.1971, 0.764]], "relaxed_in": "r²SCAN", "starting_structure": "a measured one from the Crystallography Open Database"}, "values": {"filled_shells": {"Rb 4p": {"electrons_per_atom": 6.0, "centre_eV": -8.17, "lower_mark_eV": -8.5, "upper_mark_eV": -7.5}, "Sb 5s": {"electrons_per_atom": 0.7, "centre_eV": -8.83, "lower_mark_eV": -10.0, "upper_mark_eV": -4.5}, "Sb 5p": {"electrons_per_atom": 1.1, "centre_eV": -5.43, "lower_mark_eV": -7.6, "upper_mark_eV": -2.1}, "B 2p": {"electrons_per_atom": 1.1, "centre_eV": -4.8, "lower_mark_eV": -7.7, "upper_mark_eV": -2.5}, "O 2p": {"electrons_per_atom": 5.0, "centre_eV": -2.77, "lower_mark_eV": -7.1, "upper_mark_eV": -0.6}}, "shares_within_0.3_eV_of_the_valence_band_top_percent": {"O 2p": 98, "the rest": 1}, "shares_within_0.3_eV_of_the_conduction_band_bottom_percent": {"Sb 5s": 39, "O 2p": 26, "B 2p": 3, "Sb 5p": 1, "the rest": 32}, "shares_of_the_highest_filled_state_percent": {"O 2p": 99, "the rest": 1}, "shares_of_the_lowest_empty_state_percent": {"Sb 5s": 37, "O 2p": 24, "B 2p": 2, "the rest": 36}}, "ground_state": {"method": "r²SCAN", "program": "our DFT code", "energy_above_hull_meV_per_atom": 0, "magnetic_order": "none"}, "notes_on_the_results": {"notes": ["The highest energy at which Rb 4p holds most of the states is −7.86 eV, with no empty range between that and the next filled states.", "The remaining notes are on the crystal's structure and ground state.", "Learned potentials relaxed some other structures of this formula and put them higher, and DFT didn't calculate them, so one may still be lower."]}, "run_times": {"this_property": ["Our DFT code, r²SCAN single point with density of states (20 atoms, 5×5×5 k-mesh, 11×11×11 k-mesh for the density of states): 1.9 min on 16 vCPUs (AMD EPYC)."]}}